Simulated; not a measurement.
{"formula": "SnO", "space_group": "P4/nmm", "property": "doping limits", "method": {"name": "r²SCAN+rVV10 supercells of the charged native defects, at one k-point, corrected for their size, and set against HSE06's band edges, with the energies of some that come near setting a limit from a larger supercell of 100 atoms", "program": "VASP 6.6.1, with our DFT code for the band edges and the permittivity, and pydefect 0.10.1 for the correction", "known_error": "Where two crystals' limits differed by 0.75 eV or more, the one with the lower value had reached the higher measured carrier density in 26 of 26 p-type pairs, mostly against three oxides, and 36 of 47 n-type ones, and in wide gaps the limits can be too hopeful by 0.7 eV or more."}, "notes": ["A limit is the Fermi level at which the first of these native defects costs nothing, and says nothing of whether a dopant dissolves or is shallow.", "The values leave out spin–orbit coupling."], "caution": "The crystal's structure or ground state is in some doubt; see the notes after the results.", "structure": {"origin_choice": 2, "cell": {"a": 3.794, "c": 4.767}, "sites": [["Sn", "2c", 0.25, 0.25, 0.2403], ["O", "2a", 0.75, 0.25, 0]], "relaxed_in": "r²SCAN+rVV10", "starting_structure": "a measured one from the Crystallography Open Database"}, "values": {"host_band_gap_eV": 0.27, "p_type_limit_above_valence_band_eV": -0.62, "n_type_limit_below_conduction_band_eV": -0.64, "growth_for_these_limits": "the only one that competing phases leave"}, "ground_state": {"method": "r²SCAN+rVV10", "program": "our DFT code", "energy_above_hull_meV_per_atom": 39, "magnetic_order": "none"}, "notes_on_the_results": {"notes": ["The limits are from vacancies of Sn and O; interstitial Sn and O; the antisites O on Sn and Sn on O. Net charges are in brackets, with any spin. With its electrons paired, each is taken at its usual charges, or, if it has none, at growing charges of both signs, up to one that is too great for it, and beyond 4 only as far as its ions' full charges lead. Unpaired electrons are tried where one of those states has a level for them. A listed state needn't be the defect's stable one anywhere in the gap, and at a high charge may include carriers that the host traps beside it. The supercell has 48 atoms, and its images lie 9.7 Å apart. There, at one mean-value k-point, away from Γ, VASP relaxed 37 defect structures with PBEsol, and then, with r²SCAN+rVV10, each defect's best at each charge that it held. A relaxation stops, often at its first step in the second functional, once it is predicted to gain under 4 meV more in the first or 8 meV in the second, and that gain is counted. One that runs out of steps may have up to 50 meV left. The size correction (after Kumagai and Oba) uses a static permittivity of 12 to 22 by axis, from our DFT code's perturbation theory with r²SCAN. That functional gives this crystal next to no gap, so the permittivity is a rough one, from a coarse k-mesh that avoids the points of high symmetry.", "Aligned by the mean electrostatic potential, HSE06's valence-band top lies 0.16 eV below r²SCAN+rVV10's, and its conduction-band bottom 0.09 eV above r²SCAN+rVV10's, whose gap is 0.02 eV with the supercell's settings. Since its bands meet or nearly do, r²SCAN+rVV10's edges needn't be the same states as HSE06's, so whatever rests on them is rough. The chemical potentials are bounded by the crystal's competing phases, calculated in our DFT code with r²SCAN+rVV10 at 0 K, and by O₂ at 1000 K and 1 bar, with free energies from CODATA and the NIST-JANAF tables. Any lower form of its own formula is ignored. These energies put the crystal 39 meV per atom above its competing phases of other formulas, so it is taken as level with them, which narrows the chemical potentials' range or fixes them.", "With r²SCAN+rVV10, VASP also relaxed the defects that come within 0.2 eV of setting a limit in a larger supercell, of 100 atoms whose images lie 12.3 Å apart, and corrected them likewise. That changed their energies by −0.01 eV for the O vacancy (2+), +0.05 eV for the Sn vacancy (2−) and +0.07 eV for O on Sn (4−). The results include those changes, while the structures and the other defects' energies are the first cell's. The first cell alone gave a p-type limit of −0.63 eV and an n-type limit of −0.62 eV. In our tests, doubling the cell once more moved such defects' pinning levels by 0.03 eV on average, either way, and by 0.16 at most.", "p-type limit: −0.62 eV, counted from the valence-band top into the gap, and so inside the band. Only with the Fermi level there would the O vacancy (2+) cost nothing. This is with chemical potentials, counted from the elements at 0 K, of 0.00 eV for Sn and −2.93 eV for O, in equilibrium with elemental Sn and solid SnO₂ from the Materials Project.", "In that growth, with the Fermi level at the valence-band top, the formation energies, in the order in which the donors would pin it, are 1.25 eV for the O vacancy (2+), 4.33 eV for Sn on O (4+), 1.52 eV for the O vacancy (+, spin 1/2), 4.63 eV for Sn on O (3+, spin 1/2), 4.15 eV for interstitial Sn (2+), 4.39 eV for Sn on O (2+), 4.35 eV for interstitial Sn (+, spin 1/2) and 4.42 eV for Sn on O (+, spin 1/2). Where a defect costs more at a greater charge, by these energies it never takes that charge with the Fermi level in the gap. Around the O vacancy (2+), its 4 nearest Sn (at first 2.22 Å away) move about 0.2 Å outwards, and its 4 nearest O (at first 2.68 Å away) move about 0.25 Å inwards.", "n-type limit: −0.64 eV, counted from the conduction-band bottom into the gap, and so inside the band. Only with the Fermi level there would the Sn vacancy (2−) cost nothing. This is in the same growth.", "In that growth, with the Fermi level at the conduction-band bottom, the formation energies, in the order in which the acceptors would pin it, are 1.28 eV for the Sn vacancy (2−), 3.31 eV for O on Sn (4−), 2.37 eV for interstitial O (2−), 6.83 eV for Sn on O (4−, spin 1), 4.52 eV for Sn on O (2−), 5.68 eV for O on Sn (2−) and 4.78 eV for Sn on O (−, spin 1/2). Where a defect costs more at a greater charge, by these energies it never takes that charge with the Fermi level in the gap. For a lower form of Sn on O (4−, spin 1) and Sn on O (5−) there is only a rough estimate from PBEsol, by which each would pin the Fermi level later. Around the Sn vacancy (2−), its 4 nearest O (at first 2.22 Å away) move about 0.2 Å outwards.", "Interstitial Sn (4+), interstitial Sn (3+), O on Sn (2+), O on Sn (+) and O on Sn (3−) are left out, since each doesn't hold that charge here, and takes electrons from the valence band or from distant atoms. Sn on O (3−) is left out, since it doesn't hold that charge here, and gives electrons to the conduction band or to distant atoms. Whether a defect holds a charge was tested only in PBEsol or r²SCAN, so a state that is left out might be held with the Fermi level between r²SCAN's band edge and HSE06's. Both limits lie beyond r²SCAN's own band edges, so such a state could pin the Fermi level sooner. A hole or an electron in a wide orbital that is made of a band's own states is taken to move with that band's edge from r²SCAN to HSE06. The formation energies above include that change, which is 0.16 eV for the O vacancy (+, spin 1/2), 0.16 eV for Sn on O (3+, spin 1/2) and 0.09 eV for Sn on O (4−, spin 1).", "The remaining notes are on the crystal's structure and ground state.", "Only estimates put some other structures of this formula higher, so one may still be lower. They rest partly on a stored DFT result in our DFT code's r²SCAN+rVV10, and partly on structures that a learned potential relaxed, and DFT didn't.", "The ground state's bands, in r²SCAN+rVV10, touch or overlap only slightly, and that functional can close a real gap."]}, "run_times": {"this_property": ["Our DFT code, r²SCAN single point, 2 runs (4 atoms): 3 s (150 k-points) and 3 s (588 k-points) on 4 vCPUs (AMD EPYC).", "Our DFT code, r²SCAN single point with band energies, 3 runs (4 atoms): from 3 s (320 k-points, bands at 12 k-points) to 4 s (320 k-points, bands at 175 k-points) on 4 vCPUs (AMD EPYC), summing to 10 s.", "Our DFT code, r²SCAN single point with band energies (4 atoms, 320 k-points, bands at 899 k-points): 4 s on 16 vCPUs (AMD EPYC).", "Our DFT code, HSE06 single point with band energies (4 atoms, 216 k-points, bands at 1 k-point): 10 s on 16 vCPUs (AMD EPYC).", "Our DFT code, r²SCAN DFPT permittivity and Born charges with their ground state (4 atoms, 108 k-points): 29 s on 4 vCPUs (AMD EPYC).", "Our DFT code, r²SCAN DFPT Γ-point phonons with their ground state (4 atoms, 108 k-points): 23 s on 4 vCPUs (AMD EPYC).", "pydefect, finite-size charge corrections, 59 runs: 1 to 3 s each on 4 vCPUs, summing to 2.0 min.", "Its runs, timed or not, include those on the perfect crystal, and any on an element, but not those behind its hull of competing phases."]}}